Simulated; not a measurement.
{"formula": "Tl4Y3InS8", "space_group": "R-3m", "property": "orbital make-up of the electronic states", "method": {"name": "r²SCAN+rVV10, with Löwdin's projections of the states", "program": "our DFT code", "known_error": "In our tests on 61 crystals, our DFT code and VASP agreed within 0.05 eV on a centre and 1 point on a share nine times in ten, but another choice of orbitals often changes a share by 10 to 60% of itself, and typically moves a centre by 0.1 eV, or by 0.3 for an early metal's d and 0.7 for a metal's p."}, "notes": ["Our DFT code projects the states on free atoms' orbitals, made orthogonal by Löwdin's method, and our own script averages over energy, so counts and shares are approximate.", "A shell's centre is the mean energy of the middle 80% of its filled states, over all its element's atoms, and its marks are the means around their 10% and 90% points. Its count includes its share of the bonds, so a formally empty shell has one too.", "Energies are from the valence-band top, and states are counted down to −17 eV. A shell may have gaps between its marks, so its centre is a mean and needn't be a level. Weight in a distant band can pull a mark far out, and the centre too.", "The shares of the highest filled and the lowest empty state are means over any states that are degenerate with them. Those within 0.3 eV can differ, since a flatter band nearby can outweigh that state.", "The rest of the states lies in shells that aren't named, such as most elements' outer s, or in no orbital, as between the atoms. Most metals' empty p shells aren't projected on, so their neighbours' counts and shares take in part of that weight.", "The d shell of Y is wide enough to take in part of the neighbours' states, so its weight in the filled states can be too high.", "These states are calculated without spin–orbit coupling, which would split In 5p and Tl 6p."], "caution": "The crystal's structure or ground state is in some doubt; see the notes after the results.", "values": {"filled_shells": {"Tl 6s": {"electrons_per_atom": 1.9, "centre_eV": -4.63, "lower_mark_eV": -6.4, "upper_mark_eV": -1.3}, "Tl 6p": {"electrons_per_atom": 0.9, "centre_eV": null, "lower_mark_eV": null, "upper_mark_eV": -2.1}, "Y 4d": {"electrons_per_atom": 1.7, "centre_eV": null, "lower_mark_eV": null, "upper_mark_eV": -1.7}, "In 5s": {"electrons_per_atom": 0.9, "centre_eV": -6.53, "lower_mark_eV": -13.1, "upper_mark_eV": -4.8}, "In 5p": {"electrons_per_atom": 1.5, "centre_eV": null, "lower_mark_eV": null, "upper_mark_eV": -2.6}, "S 3p": {"electrons_per_atom": 4.7, "centre_eV": -2.59, "lower_mark_eV": -4.6, "upper_mark_eV": -1.3}}, "shares_within_0.3_eV_of_the_valence_band_top_percent": {"S 3p": 75, "Tl 6s": 19, "Y 4d": 1, "Tl 6p": 1, "the rest": 2}, "shares_within_0.3_eV_of_the_conduction_band_bottom_percent": {"In 5s": 40, "Y 4d": 23, "Tl 6p": 18, "S 3p": 11, "Tl 6s": 1, "In 5p": 1, "the rest": 6}, "shares_of_the_highest_filled_state_percent": {"S 3p": 78, "Tl 6s": 20, "the rest": 2}, "shares_of_the_lowest_empty_state_percent": {"In 5s": 43, "Y 4d": 23, "Tl 6p": 21, "S 3p": 6, "the rest": 7}}, "structure": {"cell": {"a": 7.919, "c": 22.406}, "sites": [["Tl", "3a", 0, 0, 0], ["Tl", "9e", 0.5, 0, 0], ["Y", "9d", 0.5, 0, 0.5], ["In", "3b", 0, 0, 0.5], ["S", "6c", 0, 0, 0.2335], ["S", "18h", 0.163, 0.837, 0.5662]], "relaxed_in": "r²SCAN+rVV10", "starting_structure": "a calculated one from the Alexandria database"}, "ground_state": {"method": "r²SCAN+rVV10", "program": "our DFT code", "energy_above_hull_meV_per_atom": 24, "magnetic_order": "none"}, "notes_on_the_results": {"notes": ["Part of Tl 6p lies far down, among the s bands, which pull its lower mark down to −12.6 eV, and can pull its centre too, which comes out at −5.05 eV, so neither is given as a value.", "Part of Y 4d lies far down, among the s bands, which pull its lower mark down to −12.4 eV, and can pull its centre too, which comes out at −4.01 eV, so neither is given as a value.", "Part of In 5p lies far down, among the s bands, which pull its lower mark down to −12.7 eV, and can pull its centre too, which comes out at −6.51 eV, so neither is given as a value.", "The remaining notes are on the crystal's structure and ground state.", "In r²SCAN+rVV10, a gap as narrow as this crystal's is often half the real one, or less."]}, "run_times": {"this_property": ["Our DFT code, r²SCAN+rVV10 single point with density of states (16 atoms, 5×5×5 k-mesh, 9×9×9 k-mesh for the density of states): 43 s on 16 vCPUs (Intel Xeon)."]}}